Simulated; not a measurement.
{"formula": "Ba2Pt4AuGe3", "space_group": "P-4m2", "property": "relaxed structure and formation energy", "method": {"name": "r²SCAN", "program": "our DFT code", "known_error": "On alloys and other crystals with few anions or none in our tests, it missed measured formation enthalpies by 0.05 eV per atom and volumes by 1.5% on average. Its competing phases and elements may have used any of our builds. Put on one zero, their energies agreed within 0.13 meV per atom in nine of ten, but about one magnetic run in fifty ended in another state."}, "notes": ["A learned potential took the relaxation's first steps, and DFT finished it. No distortion of lower symmetry was looked for, except any that an order of spins or orbitals brings, so the crystal may be unstable against one.", "The values with spin–orbit coupling rest on a further run, with no atom moved. All the others leave it out. In our tests on six compounds, our DFT code and VASP differed by 0.01 eV per atom on average in the coupling's effect on the formation energy.", "The hull is built from a list of measured and predicted phases of these elements, in the same method. Most of those were relaxed by a learned potential and then loosely by DFT, which in a few left the potential's cell as it was.", "In our tests the cohesive energies of 22 transition metals missed by 0.4 eV per atom on average, and a compound carries its elements' errors in proportion.", "The states at the Fermi level are averaged over about 0.1 eV.", "A label such as Pt1 counts that element's sites, in the structure's order.", "The formation energy is relative to bcc Ba, fcc Pt, fcc Au and diamond Ge.", "Our list of phases has no other structure of this formula, so none was compared."], "values": {"formation_energy_eV_per_atom": -0.721, "energy_above_hull_meV_per_atom": 77, "cohesive_energy_eV_per_atom": 4.91, "band_gap_eV": 0.0, "states_at_fermi_level_per_eV_per_atom": 0.48, "unenhanced_sommerfeld_coefficient_mJ_per_K2_per_mol_of_atoms": 1.14, "density_g_per_cm3": 11.44, "volume_Å3_per_atom": 21.33, "magnetic_order": "none", "formation_energy_with_spin_orbit_eV_per_atom": -0.693, "band_gap_with_spin_orbit_eV": 0.0, "states_at_fermi_level_with_spin_orbit_per_eV_per_atom": 0.51, "dimensions_of_bonding": 3, "is_polar": false, "nearest_neighbours_Å": {"Pt–Ge": 2.49, "Pt–Au": 2.7, "Ba–Au": 3.39}, "neighbours": {"Ba": "2 Au at 3.39 Å, 7 Ge (2 at 3.39, 4 at 3.54 and 1 at 3.73 Å) and 8 Pt (4 at 3.41 and 4 at 3.45 Å)", "Pt1 and Pt2": "4 Ge at 2.56 Å, 4 Pt at 3.24 Å and 4 Ba at 3.45 Å", "Pt3": "3 Ge (1 at 2.49 and 2 at 2.70 Å), 2 Au at 2.70 Å and 4 Ba at 3.41 Å", "Au": "4 Pt at 2.70 Å, 4 Ge at 3.24 Å and 4 Ba at 3.39 Å", "Ge1": "4 Pt at 2.70 Å, 4 Au at 3.24 Å and 4 Ba at 3.39 Å [distorted cuboctahedron]", "Ge2": "5 Pt (1 at 2.49 and 4 at 2.56 Å) and 5 Ba (4 at 3.54 and 1 at 3.73 Å)"}, "shortest_distances_of_other_pairs_Å": {"Ge–Ge": 3.98}, "lowest_mixture_of_other_formulas": [{"formula": "BaPt2Ge2", "space_group": "C2/c", "share_of_atoms": 0.5, "formation_energy_eV_per_atom": -0.85, "structure_is_from": "OQMD"}, {"formula": "BaPt5Ge3", "space_group": "Cmcm", "share_of_atoms": 0.225, "formation_energy_eV_per_atom": -0.684, "structure_is_from": "Alexandria"}, {"formula": "BaAu2", "space_group": "P6/mmm", "share_of_atoms": 0.15, "formation_energy_eV_per_atom": -0.816, "structure_is_from": "the Materials Project"}, {"formula": "BaPt3Ge", "space_group": "P4mm", "share_of_atoms": 0.125, "formation_energy_eV_per_atom": -0.77, "structure_is_from": "our own calculations"}], "energy_above_that_mixture_meV_per_atom": 77}, "structure": {"cell": {"a": 4.583, "c": 10.156}, "sites": [["Ba", "2g", 0, 0.5, 0.254], ["Pt", "1a", 0, 0, 0], ["Pt", "1b", 0.5, 0.5, 0], ["Pt", "2g", 0, 0.5, 0.6414], ["Au", "1c", 0.5, 0.5, 0.5], ["Ge", "1d", 0, 0, 0.5], ["Ge", "2g", 0, 0.5, 0.8866]], "relaxed_in": "r²SCAN", "before_relaxation": {"source": "a calculated one from the Alexandria database", "space_group": "P-4m2", "cell": {"a": 4.596, "c": 10.383}, "sites": [["Ba", "2g", 0, 0.5, 0.2533], ["Pt", "1a", 0, 0, 0], ["Pt", "1b", 0.5, 0.5, 0], ["Pt", "2g", 0, 0.5, 0.6431], ["Au", "1c", 0.5, 0.5, 0.5], ["Ge", "1d", 0, 0, 0.5], ["Ge", "2g", 0, 0.5, 0.8862]]}}, "notes_on_the_results": {"notes": ["No lower state came from starting with parallel spins."]}, "run_times": {"relaxation_and_ground_state": ["The learned potential PET-MAD, first guess at the structure, which DFT may not use (10 atoms): 11 s on 4 vCPUs (AMD EPYC).", "Our DFT code, r²SCAN single point, 5 runs (10 atoms): from 25 s (75 k-points, spin-polarised) to 47 s (144 k-points, spin-polarised, light settings) on 4 vCPUs (Intel Xeon), summing to 3.2 min.", "Our DFT code, r²SCAN relaxation (10 atoms, 192 k-points, 6 steps): 9 s on 16 vCPUs (AMD EPYC).", "Our DFT code, r²SCAN single point with band energies (10 atoms, 216 k-points, bands at 121 k-points): 19 s on 16 vCPUs (Intel Xeon).", "Our DFT code, r²SCAN single point with density of states (10 atoms, 147 k-points, 1,176-point k-mesh for the density of states): 14 s on 16 vCPUs (AMD EPYC).", "Our DFT code, r²SCAN+SOC single point with density of states (10 atoms, 147 k-points, 1,176-point k-mesh for the density of states): 33 s on 16 vCPUs (AMD EPYC).", "Together these used 33 vCPU-minutes."]}}